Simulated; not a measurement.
{"formula": "ZrMn2C2", "space_group": "P-3m1", "property": "plasma frequency and Fermi velocity", "method": {"name": "r²SCAN", "program": "The DFT code and BoltzTraP2 26.3.1", "known_error": "In our tests on 28 metals, its plasma frequencies missed the measured ones by 13% in the median and were mostly too high, most of all in the magnets Fe and FeSn, at 1.7 and 2.6 times the measured."}, "notes": ["BoltzTraP2 interpolated the bands from 216 irreducible k-points. The sums over the Fermi surface are at 300 K, without spin–orbit coupling. The plasma frequency is Drude's, unscreened. All electrons are taken to have one mean free path λ, which isn't calculated. Correlations that make electrons heavier are left out.", "These are the figures of the magnetic order that is given, and can change much with that order.", "The remaining notes are on the crystal's structure and ground state.", "r²SCAN can give a metal moments that are too large, or that the real one lacks, and can choose the wrong order."], "values": {"plasma_frequency_eV": 4.02, "rms_fermi_velocity_1e5_m_per_s": 4.25, "resistivity_times_mean_free_path_1e-16_ohm_m2": 13.3, "lowest_plasma_frequency_eV": 2.43, "highest_plasma_frequency_eV": 4.61, "resistivity_times_mean_free_path_along_best_axis_1e-16_ohm_m2": 10.2, "resistivity_times_mean_free_path_along_worst_axis_1e-16_ohm_m2": 35.4}, "structure": {"cell": {"a": 3.306, "c": 5.747}, "sites": [["Zr", "1a", 0, 0, 0], ["Mn", "2d", "1/3", "2/3", 0.3664], ["C", "2d", "1/3", "2/3", 0.7324]], "relaxed_in": "r²SCAN", "starting_structure": "a calculated one, made by putting other elements into a structure from the Materials Project or the Crystallography Open Database and relaxing it with the learned potential PET-OMat"}, "ground_state": {"method": "r²SCAN", "program": "dft", "energy_above_hull_meV_per_atom": 80, "magnetic_order": "antiferromagnetic"}, "notes_on_the_results": {"notes": ["The plasma frequency is 4.61 eV in the ab plane and 2.43 along c, with a root mean square of 4.02. On their own k-mesh, these sums have 0.37 states per eV and atom at the Fermi level.", "The resistivity times λ is 10.2 × 10⁻¹⁶ Ω m² in the ab plane and 35.4 along c, with a harmonic mean of 13.3."]}, "run_times": {"this_property": ["r²SCAN single point with band energies, 3 runs (10 atoms, 972 k-points, spin-polarised): from 10 s (bands at 88 k-points) to 12 s (bands at 320 k-points) on 16 vCPUs (AMD EPYC), summing to 34 s.", "BoltzTraP2, band interpolation and Boltzmann transport, 2 runs (10 atoms, 12 bands): 6 s (88 irreducible k-points) and 6 s (216 irreducible k-points) on 4 vCPUs (Intel Xeon).", "Together these used 9.9 vCPU-minutes."]}}